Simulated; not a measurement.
{"formula": "Ba4PdPt", "space_group": "C2/c", "property": "magnetic ground state among collinear orders", "method": {"name": "r²SCAN+rVV10", "program": "dft", "known_error": "On metals with no moment on V to Ni or in an f shell in our tests, it told rightly whether a magnet has a net moment or is an antiferromagnet in 4 of 7, gave moments to 7 of 18 that have no magnetic order, and made weak magnets' moments several times too large. Its competing phases and elements may have used any of our builds. Put on one zero, their energies agreed within 0.13 meV per atom in nine of ten, but about one magnetic run in fifty ended in another state."}, "notes": ["The values with spin–orbit coupling rest on a further run, with no atom moved and the spins started along c. All the others leave it out."], "caution": "Some of these results are doubtful; see the notes after them.", "structure": {"cell": {"a": 9.17, "b": 18.113, "c": 7.819, "beta": 125.89}, "sites": [["Ba", "8f", 0.2461, 0.0522, 0.2458], ["Ba", "8f", 0.2471, 0.1824, 0.7501], ["Pd", "4e", 0, 0.4289, 0.25], ["Pt", "4e", 0, 0.9298, 0.25]], "relaxed_in": "r²SCAN+rVV10", "starting_structure": "a calculated one from the Alexandria database"}, "values": {"magnetic_order": "ferromagnetic", "kind_of_order_is_decided_in_this_method": false, "net_moment_μB_per_formula_unit": 0.44, "magnetisation_T": 0.02, "spin_polarisation_at_fermi_level_percent": -2, "with_spin_orbit": {"net_spin_moment_μB_per_formula_unit": 0.42}, "without_it_on_the_same_k_points": {"net_spin_moment_μB_per_formula_unit": 0.42}, "list_of_orders": [{"order": "parallel spins", "energy_meV_per_magnetic_atom": -11.5}, {"order": "no moments", "energy_meV_per_magnetic_atom": 0}]}, "ground_state": {"method": "r²SCAN+rVV10", "program": "dft", "energy_above_hull_meV_per_atom": 30}, "notes_on_the_results": {"notes": ["By their coarse meshes of k-points, the list's energies can be several meV off.", "The polarisation is averaged over about 0.1 eV, and is negative since it favours the minority spin.", "Another structure of this formula, one from Alexandria in space group C2/m, lies 25 meV per atom below the crystal.", "The magnetic order is undecided, since no order with opposed spins was tried. The values are for parallel spins. The moment lies between the atoms. DFT often gives a metal weak moments that the real one lacks, so this one's may not be real.", "This is the lowest state found from two collinear starts. The list's distances and energies, per Pd or Pt atom, are from rougher runs with fewer k-points, on the structure relaxed from parallel spins. With the two compared states relaxed and with the full k-points, the best other state lies 9.0 meV per Pd or Pt atom higher. Most of the moment lies outside the spheres of the atoms that count as magnetic, so these energies aren't couplings between those atoms' spins."]}}